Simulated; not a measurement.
{"formula": "ZnSiAsP", "space_group": "Cc", "property": "point defect", "of": {"defect": "C on P's site"}, "method": {"name": "r²SCAN supercell at one k-point, searched from several starting structures in PBEsol, corrected for its size, and set against HSE06's band edges", "program": "VASP 6.6.1, with our DFT code for the band edges and the permittivity, and pydefect 0.10.1 for the correction", "known_error": "Twenty-four acceptors' levels were 0.26 eV from measured ones on average, and mostly too deep; formation energies were 0.5 eV off for Schottky and Frenkel pairs, nearly all in halides, and a like calculation of neutral oxygen vacancies was 0.8 eV off."}, "notes": ["Charges from +1 to −1 were calculated, in a supercell of 48 atoms whose images lie 10.2 Å apart. There, at one mean-value k-point, away from Γ, VASP relaxed nine defect structures with PBEsol, and then, with r²SCAN, the best at each charge that the defect held. A relaxation stops, often at its first step in the second functional, once it is predicted to gain under 4 meV more in the first or 8 meV in the second, and that gain is counted. One that runs out of steps may have up to 50 meV left. The size correction (after Kumagai and Oba) uses a static permittivity of 11.8 to 12.0 by axis.", "Only the nearest neighbours are listed, so longer bonds may be left out.", "The remaining notes are on the crystal's structure and ground state.", "The gap in r²SCAN is typically 20 to 30% too narrow, by our tests."], "caution": "Some of these results are doubtful; see the notes after them.", "structure": {"cell": {"a": 7.771, "b": 7.766, "c": 6.576, "beta": 125.75}, "sites": [["Zn", "4a", 0, 0.1338, 0], ["Si", "4a", 0.0137, 0.3803, 0.4998], ["As", "4a", 0.1403, 0.1307, 0.7499], ["P", "4a", 0.1256, 0.3842, 0.2502]], "relaxed_in": "r²SCAN", "starting_structure": "a calculated one from the Open Quantum Materials Database"}, "values": {"host_band_gap_eV": 1.81, "stable_charges": [0, -1], "transition_levels": [{"charges": "0/-1", "above_valence_band_eV": 0.03, "below_conduction_band_eV": 1.78, "kind": "shallow acceptor"}], "formation_energy_with_fermi_level_at_valence_band_top_eV": {"0": 2.4, "-1": 2.43}, "formation_energy_with_fermi_level_in_mid_gap_eV": 1.52, "growth_for_these_energies": {"favours_the_defect": "most", "chemical_potentials_from_elements_at_0_K_eV": {"C": -0.15, "P": -0.48}, "in_equilibrium_with": ["solid ZnSiAs₂ from the Materials Project", "solid ZnSiP₂ from the Materials Project", "solid Zn₃As₂ from the Materials Project", "solid ZnAs₂ from the Materials Project", "solid SiC from the Materials Project"]}}, "ground_state": {"method": "r²SCAN", "program": "our DFT code", "energy_above_hull_meV_per_atom": 4, "magnetic_order": "none"}, "notes_on_the_results": {"notes": ["Aligned by the mean electrostatic potential, HSE06's valence-band top lies 0.27 eV below r²SCAN's, and its conduction-band bottom 0.11 eV above r²SCAN's, whose gap is 1.43 eV with the supercell's settings. Unless it is said below, a deep level stays put while those edges move, so its depth changes by that edge's shift.", "The level (0/−1) is shallow: no deeper state of its hole was found by a search that began in PBEsol, and a hydrogen-like model with a calculated band mass of 0.34 free-electron masses binds it by roughly 0.032 eV.", "At a charge of −1, it has 2 Si at 1.86 Å and 2 Zn at 2.08 Å, where P had 2 Si at 2.26 Å and 2 Zn at 2.36 Å.", "These energies put the crystal 4 meV per atom above its competing phases of other formulas, which is within the functional's error, so it is taken as level with them, which narrows the chemical potentials' range or fixes them.", "With the Fermi level at the valence-band top, the formation energy is 4.08 eV at a charge of +1. By these runs that charge is never stable, and in a larger cell the defect may not keep it."]}, "run_times": {"this_property": ["Our DFT code, r²SCAN single point (8 atoms, 60 k-points): 10 s on 4 vCPUs (AMD EPYC).", "Our DFT code, HSE06 single point with band energies (8 atoms, 100 k-points, bands at 3 k-points): 83 s on 16 vCPUs (AMD EPYC).", "Our DFT code, r²SCAN single point with band energies (8 atoms, 128 k-points, bands at 4 k-points): 17 s on 4 vCPUs (AMD EPYC).", "Our DFT code, r²SCAN DFPT Γ-point phonons, permittivity and Born charges with their ground state (8 atoms, 128 k-points, 432-point k-mesh for the density and further k-points of its own for the field's response): 75 s on 16 vCPUs (AMD EPYC).", "pydefect, finite-size charge corrections, 8 runs: 2 to 3 s each on 4 vCPUs (AMD EPYC), summing to 18 s.", "Its runs, timed or not, include those on the perfect crystal, and any on an element, but not those behind its hull of competing phases."]}}